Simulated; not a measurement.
{"series": "A radical breaks one of a surface atom's bonds (the etchant: Cl; the surface: Si(111), with one F on each top Si atom; the site: 1; the atom's end groups at first: F; the atom that the radical attacks: the reacting one; the kind of bond: one to the solid; the earlier steps' gas: F₂)", "what_changes": "the number of earlier steps on that atom", "about": "These values are gathered from the members' own records, and the series may have further members that aren't given here. A pair of members is compared in the methods that have both. The methods disagree on it if two put it in opposite orders, each by more than any stated margin, and it's otherwise too close to tell if one is within that margin. Signs are counted likewise. A percentage is null where the mean size is within the margin. Agreement between methods doesn't show that they're right.", "quantities": [{"quantity": "the largest rise on the whole way from the reactants to the products, any desorption included, in eV", "methods_and_checks": [{"for": ["0, (*Si)₃SiF, bond to *Si (a back bond)"], "about": "Plane-wave PAW DFT on slabs in the DFT code, with no zero-point terms. A learned potential proposed the structures, r²SCAN+rVV10 converged them, and any other method is a single point on those. For five abstractions of H from silanes and germane by H or Br atoms in the gas, whose measured activation energies are 0.03 to 0.22 eV, r²SCAN+rVV10 and HSE06-D3(BJ) gave no barrier, and CCSD(T) on r²SCAN+rVV10's paths was 67% too low, so all missed our mark. The highest step of one atom's removal didn't predict the measured activation energies of eight whole etches of Si and SiO₂, and missed our mark. Three of those, all by halogens or their atoms, had a stage for which no path to a stable product was found, and the other five were off by 0.8 eV on average (about 80%). RPBE has no dispersion term, so can put a state that dispersion binds, as it does a large adsorbed molecule, far too high. The methods' agreement is therefore also counted without it."}, {"for": ["1, (*Si)₂SiF₂, bond to *Si (a back bond)", "2, (*Si)SiF₃, bond to *Si (a back bond)"], "about": "Plane-wave PAW DFT on slabs in the DFT code, with no zero-point terms. A learned potential proposed the structures, r²SCAN+rVV10 converged them, and any other method is a single point on those. For five abstractions of H from silanes and germane by H or Br atoms in the gas, whose measured activation energies are 0.03 to 0.22 eV, r²SCAN+rVV10 and HSE06-D3(BJ) gave no barrier, and CCSD(T) on r²SCAN+rVV10's paths was 67% too low, so all missed our mark. The highest step of one atom's removal didn't predict the measured activation energies of eight whole etches of Si and SiO₂, and missed our mark. Three of those, all by halogens or their atoms, had a stage for which no path to a stable product was found, and the other five were off by 0.8 eV on average (about 80%). RPBE has no dispersion term, so can put a state that dispersion binds, as it does a large adsorbed molecule, far too high. The methods' agreement is therefore also counted without it. A value “on a cluster” is a hybrid's on the slab, corrected to the named method on a cluster that is cut from it, and so isn't independent of that hybrid's."}], "members": [{"member": "0, (*Si)₃SiF, bond to *Si (a back bond)", "note": "The etchant first binds elsewhere (Si48–Cl73), so the path starts from there. One of its states has partly filled levels, and so no true spin state."}, {"member": "1, (*Si)₂SiF₂, bond to *Si (a back bond)", "note": "No saddle was found. Its own record lists a doubt. In the surface before the step F74 lies 1.7 Å under Si46, where it may not get directly from the gas. Its path was found by leading the etchant in along one line, and a free one may react elsewhere first.", "r²SCAN+rVV10": 0.0}, {"member": "2, (*Si)SiF₃, bond to *Si (a back bond)", "note": "Its own record lists a doubt. In the surface before the step F74 lies 2.4 Å under Si46, where it may not get directly from the gas. Earlier steps left its group in a pit, and the value includes the relief of any strain there. Its path was found by leading the etchant in along one line, and a free one may react elsewhere first.", "r²SCAN+rVV10": 0.4, "HSE06-D3(BJ)": 0.38, "rev-vdW-DF2": 0.31, "RPBE": 0.2}]}, {"quantity": "the reaction energy, in eV", "methods_and_checks": [{"for": ["0, (*Si)₃SiF, bond to *Si (a back bond)"], "about": "Plane-wave PAW DFT on slabs in the DFT code, with no zero-point terms. A learned potential proposed the structures, r²SCAN+rVV10 converged them, and any other method is a single point on those. For five abstractions of H from silanes and germane by H or Br atoms in the gas, whose measured activation energies are 0.03 to 0.22 eV, r²SCAN+rVV10 and HSE06-D3(BJ) gave no barrier, and CCSD(T) on r²SCAN+rVV10's paths was 67% too low, so all missed our mark. The highest step of one atom's removal didn't predict the measured activation energies of eight whole etches of Si and SiO₂, and missed our mark. Three of those, all by halogens or their atoms, had a stage for which no path to a stable product was found, and the other five were off by 0.8 eV on average (about 80%). RPBE has no dispersion term, so can put a state that dispersion binds, as it does a large adsorbed molecule, far too high. The methods' agreement is therefore also counted without it."}, {"for": ["1, (*Si)₂SiF₂, bond to *Si (a back bond)", "2, (*Si)SiF₃, bond to *Si (a back bond)"], "about": "Plane-wave PAW DFT on slabs in the DFT code, with no zero-point terms. A learned potential proposed the structures, r²SCAN+rVV10 converged them, and any other method is a single point on those. For five abstractions of H from silanes and germane by H or Br atoms in the gas, whose measured activation energies are 0.03 to 0.22 eV, r²SCAN+rVV10 and HSE06-D3(BJ) gave no barrier, and CCSD(T) on r²SCAN+rVV10's paths was 67% too low, so all missed our mark. The highest step of one atom's removal didn't predict the measured activation energies of eight whole etches of Si and SiO₂, and missed our mark. Three of those, all by halogens or their atoms, had a stage for which no path to a stable product was found, and the other five were off by 0.8 eV on average (about 80%). RPBE has no dispersion term, so can put a state that dispersion binds, as it does a large adsorbed molecule, far too high. The methods' agreement is therefore also counted without it. A value “on a cluster” is a hybrid's on the slab, corrected to the named method on a cluster that is cut from it, and so isn't independent of that hybrid's."}], "members": [{"member": "0, (*Si)₃SiF, bond to *Si (a back bond)", "note": "Its own record lists a doubt. One of its states has partly filled levels, and so no true spin state. It's to the lowest product found. The path's own is -1.60 eV in r²SCAN+rVV10.", "r²SCAN+rVV10": -1.71, "HSE06-D3(BJ)": -1.55, "rev-vdW-DF2": -1.65, "RPBE": -1.06}, {"member": "1, (*Si)₂SiF₂, bond to *Si (a back bond)", "note": "Its own record lists a doubt. In the surface before the step F74 lies 1.7 Å under Si46, where it may not get directly from the gas.", "r²SCAN+rVV10": -2.39, "CCSD(T) on a cluster": -2.15, "HSE06-D3(BJ)": -2.26, "rev-vdW-DF2": -2.27, "RPBE": -1.96, "ωB97M-V on a cluster": -2.26}, {"member": "2, (*Si)SiF₃, bond to *Si (a back bond)", "note": "Its own record lists a doubt. In the surface before the step F74 lies 2.4 Å under Si46, where it may not get directly from the gas. Earlier steps left its group in a pit, and the value includes the relief of any strain there.", "r²SCAN+rVV10": -2.79, "CCSD(T) on a cluster": -2.83, "HSE06-D3(BJ)": -2.82, "rev-vdW-DF2": -2.82, "RPBE": -3.52, "ωB97M-V on a cluster": -2.85}], "agreement": {"margin": 0.03, "all methods but RPBE and CCSD(T) on a cluster and ωB97M-V on a cluster": {"on_each_member's_sign": {"agree": 3, "disagree": 0}, "on_each_pair's_order": {"agree": 3, "disagree": 0}}, "all methods": {"on_each_member's_sign": {"agree": 3, "disagree": 0}, "on_each_pair's_order": {"agree": 3, "disagree": 0}}, "HSE06-D3(BJ) against r²SCAN+rVV10": {"on_each_member's_sign": {"agree": 3, "disagree": 0}, "on_each_pair's_order": {"agree": 3, "disagree": 0}, "mean_difference": 0.0867, "mean_absolute_difference_as_percent_of_the_mean_size": 4.6, "mean_absolute_difference_in_changes_between_members_as_percent_of_their_mean_size": 17.6}, "rev-vdW-DF2 against r²SCAN+rVV10": {"on_each_member's_sign": {"agree": 3, "disagree": 0}, "on_each_pair's_order": {"agree": 3, "disagree": 0}, "mean_difference": 0.05, "mean_absolute_difference_as_percent_of_the_mean_size": 3.0, "mean_absolute_difference_in_changes_between_members_as_percent_of_their_mean_size": 13.9}, "RPBE against r²SCAN+rVV10": {"on_each_member's_sign": {"agree": 3, "disagree": 0}, "on_each_pair's_order": {"agree": 3, "disagree": 0}, "mean_difference": 0.117, "mean_absolute_difference_as_percent_of_the_mean_size": 26.3, "mean_absolute_difference_in_changes_between_members_as_percent_of_their_mean_size": 127.8}, "CCSD(T) on a cluster against r²SCAN+rVV10": {"on_each_member's_sign": {"agree": 2, "disagree": 0}, "on_each_pair's_order": {"agree": 1, "disagree": 0}, "mean_difference": 0.1, "mean_absolute_difference_as_percent_of_the_mean_size": 5.4, "mean_absolute_difference_in_changes_between_members_as_percent_of_their_mean_size": 70.0}, "ωB97M-V on a cluster against r²SCAN+rVV10": {"on_each_member's_sign": {"agree": 2, "disagree": 0}, "on_each_pair's_order": {"agree": 1, "disagree": 0}, "mean_difference": 0.035, "mean_absolute_difference_as_percent_of_the_mean_size": 3.7, "mean_absolute_difference_in_changes_between_members_as_percent_of_their_mean_size": 47.5}}}]}